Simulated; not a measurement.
{"formula": "La3Si2", "space_group": "P4/mbm", "property": "relaxed structure and ground state", "method": {"name": "r²SCANh", "program": "dft", "in_general": "The crystal is relaxed with density functional theory in a plane-wave PAW code, using r²SCANh, a hybrid of r²SCAN with a tenth of exact exchange, with spin. DFT starts from a learned potential's guess (PET-MAD or PET-OMat) where that lies near the starting structure, and from the starting structure too where the guess goes far. A few collinear magnetic orders are tried wherever a moment survives, and the relaxation keeps the starting symmetry unless such an order lowers it. All this is at 0 K, for perfectly ordered crystals, without zero-point energy, spin–orbit coupling, a Hubbard U or long-range dispersion forces. Here r²SCAN relaxes each crystal first and searches its magnetic orders. r²SCANh then relaxes it again on a coarser k-mesh, and its energy is corrected to the usual mesh by the change that r²SCAN shows between the two. That leaves an error of about 2 meV per atom in an insulator, and up to 20 in a metal. Where both functionals give a crystal no moments and a gap of over 0.15 eV, and r²SCAN shows that the coarser mesh displaces its structure, that is corrected in the same way."}, "notes": ["r²SCANh began from r²SCAN's result, and ran on a coarser k-mesh. Its energy is corrected to the usual mesh by the change that r²SCAN shows between the two, which in a metal leaves it uncertain by 5 to 20 meV per atom."], "values": {"volume_Å3_per_atom": 28.42, "density_g_per_cm3": 5.53, "formation_energy_eV_per_atom": -0.737, "band_gap_eV": 0.0, "magnetic_order": "ferromagnetic", "net_spin_moment_μB_per_formula_unit": 0.92, "largest_atomic_spin_moment_μB": 0.15}, "structure": {"cell": {"a": 7.967, "c": 4.478}, "sites": [["La", "2a", 0, 0, 0], ["La", "4h", 0.1754, 0.6754, 0.5], ["Si", "4g", 0.3911, 0.8911, 0]], "relaxed_in": "r²SCANh", "starting_structure": "a calculated one from the Materials Project", "before_relaxation": {"space_group": "P4/mbm", "cell": {"a": 7.956, "c": 4.459}, "sites": [["La", "2a", 0, 0, 0], ["La", "4h", 0.1759, 0.6759, 0.5], ["Si", "4g", 0.391, 0.891, 0]]}}, "notes_on_the_results": {"notes": ["Relaxed La₃Si₂: space group P4/mbm, 10 atoms in the primitive cell, 28.42 Å³ per atom, 5.53 g/cm³", "Neighbours: La1 has 4 Si at 3.23 Å and 8 La at 3.69 Å. La2 has 6 Si (4 at 3.23 and 2 at 3.30 Å) and 5 La (4 at 3.69 and 1 at 3.95 Å). Si has 1 Si at 2.45 Å and 8 La (6 at 3.23 and 2 at 3.30 Å).", "Formation energy: −0.737 eV per atom, from double hcp La (space group P6_3/mmc) and Si (space group Fd-3m).", "Magnetism: ferromagnetic, with a net moment of 0.92 μB per formula unit (μ₀M = 0.075 T). The moments within atomic spheres, whose radii are about 0.4 of each atom's shortest bond and so grow with it, are La1 0.15, La2 0.11 μB. This order is the lowest that a search in r²SCAN found from eight collinear starts. In r²SCAN itself, the state without moments lies 3.7 meV per La above parallel spins.", "r²SCAN had relaxed the crystal to 28.28 Å³ per atom.", "Band gap (r²SCANh): none, so it is a metal."]}, "run_times": {"this_calculation": ["r²SCAN single point, 10 runs (10 atoms): from 6 s (54 k-points) to 49 s (128 k-points, spin-polarised, light settings) on 4 vCPUs, summing to 2.9 min.", "r²SCAN single point, 7 runs (spin-polarised): from 12 s (20 atoms, 64 k-points, light settings) to 29 s (10 atoms, 128 k-points, light settings) on 16 vCPUs, summing to 2.3 min.", "r²SCAN relaxation, 3 runs (10 atoms): from 9 s (160 k-points, 4 steps) to 19 s (160 k-points, spin-polarised, 5 steps) on 16 vCPUs, summing to 40 s.", "r²SCANh single point, 2 runs (10 atoms, 54 k-points): 2.5 min and 4.5 min (spin-polarised) on 16 vCPUs.", "r²SCANh relaxation, 2 runs (10 atoms, 54 k-points, 4 steps): 3.0 min and 9.0 min (spin-polarised) on 16 vCPUs (Intel Xeon).", "Together these used 6.1 vCPU-hours."]}}